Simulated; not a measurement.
{"material": "amorphous SiO₂/largely crystalline HfO₂ with an oxide layer of Ta", "family": "dipole layers between amorphous silica and largely crystalline hafnia", "design": {"dopant": "Ta", "codopant": null, "share": 50}, "added_cations_1e14_per_cm2": {"Ta": 7.26}, "method": "Learned potentials made this structure. NEP89 quenched the two films, and PET-MAD relaxed them, and then, with every mass set to 25 u, melted the middle of the stack at 5000 K, held it at 3200 K for 4.5 ps, cooled it to 1400 K in 9 ps and then to 100 K, and relaxed it. r²SCAN at 500 eV (PAW, Γ point, dipole correction) then relaxed it for up to 12 steps, towards 0.12 eV/Å. Atoms tagged 0 stayed where the potentials put them, and those tagged 2 moved as one body. The undoped stacks' and crystalline oxides' values were calculated beforehand in the DFT code, with the same PAW files. A threshold shift is the vacuum step of a blank, which is the same stack with a layer of HfO₂, less this stack's.", "check_against_measurements": "This method missed its check: for six elements, differences between mean shifts were 0.32 V off, where 0.25 was allowed and predicting no change gives 0.44. That supports a large change's direction, and not its size. The other quantities are unchecked.", "limits": "There is no silicon channel, gate metal or fixed charge, and the layer was put at the interface by hand. The potentials have no explicit long-range electrostatics. PET-MAD's energies favour large dipoles more than r²SCAN's do, so it probably exaggerates differences between layers. The slab's free faces can set its gap. The melt's height is fixed by an assumed volume for each oxide, which the added thickness mostly repeats.", "note": "This is one small glass. Its step scatters from glass to glass by 0.6 to 1.2 V, depending on the layer, so only the mean of many is a prediction. A state's shares are as the DFT code divides it among the atoms, and another division would give other shares.", "zero_of_the_shifts": "The blank only adds HfO₂ to HfO₂, which should shift nothing, yet its vacuum step lies 0.26 ± 0.05 V from that of the stack with no layer, for an unknown cause. So the zero of these shifts is unsure by about that much, and those from the blank were mostly more negative than the measured ones. This layer's mean shift is negative from the blank and positive from the stack with no layer, so the calculation doesn't show which way it moves a threshold.", "threshold_shift_of_all_cells_V": {"mean": -0.119, "standard_error": 0.067, "cells": 127, "mean_from_the_stack_with_no_layer": 0.142}, "r2SCAN": {"vacuum_step_hafnia_less_silica_eV": -1.77, "slab_gap_eV": 3.649, "highest_filled_state_shares": {"Si": 0.0, "O": 0.93, "Hf": 0.06, "Ta": 0.0}, "lowest_empty_state_shares": {"Si": 0.01, "O": 0.35, "Hf": 0.03, "Ta": 0.61}, "threshold_shift_V": 0.076, "largest_force_left_eV_per_angstrom": 0.078, "dopants": {"Ta": {"effective_coordination_number": 5.21, "oxygen_bond_angstrom": 1.951, "share_of_its_oxygens_on_Si": 0.27, "share_of_its_oxygens_on_Hf": 0.47}}, "Si_O_Si_bridges": 43, "oxygens_on_one_Si": 10, "O_O_bonds": 0}, "structure_from_the_learned_potentials": {"cell_angstrom": [10.5, 10.5, 30.0], "elements": "Si O O O O O Si O O O O O Si Si O Si O O O Si O O O Si O Si Si Si O O Si Si O Si Si Si O O O Si Si O Si O O Si O O O O O Si O Si O O O O Si O Si O Si O O O O O O O O O O O O O O O Hf Hf O O O O O Hf Hf Hf Hf O O O O O O O Hf O Hf Hf O Hf O Hf Hf O O O O O Hf O O O O O O Hf O O O Hf O O Hf Hf O Hf O O Hf O Hf Hf O Hf O O O O O O Hf Hf O Ta O O O O O O Ta O O Ta O O O Ta Ta O O O O O O Ta O O Ta Ta", "tags": "1101111100111111100001001000011101100010000010000010101010100010111001111112221212212121112122112122222122211121121221121211111222122122111222111111111111111111111111111111", "positions_angstrom": [[9.287, 2.784, 11.631], [7.594, 8.992, 12.603], [5.498, 1.942, 7.936], [2.262, 8.373, 14.016], [7.813, 2.202, 12.032], [3.58, 8.059, 9.961], [2.564, 6.836, 9.622], [0.06, 9.788, 12.524], [8.62, 5.064, 6.836], [3.021, 6.167, 8.142], [1.648, 1.491, 13.867], [3.958, 2.793, 14.597], [4.981, 8.578, 10.564], [6.404, 3.029, 12.193], [3.96, 5.122, 13.31], [7.105, 7.593, 15.474], [6.53, 4.229, 11.077], [2.45, 4.68, 5.933], [6.457, 4.384, 8.165], [3.416, 8.642, 6.397], [3.221, 0.674, 7.576], [8.116, 5.825, 9.434], [1.993, 8.897, 7.193], [6.089, 3.212, 7.114], [8.456, 9.134, 17.166], [8.752, 9.887, 7.458], [2.376, 6.126, 6.628], [6.188, 8.374, 7.948], [5.011, 3.895, 6.11], [3.614, 1.631, 10.017], [2.536, 5.237, 12.508], [4.213, 0.891, 11.326], [9.232, 0.253, 6.159], [7.826, 5.228, 10.903], [6.746, 7.577, 12.627], [0.744, 7.982, 7.72], [3.233, 3.182, 7.929], [9.786, 8.64, 7.631], [1.109, 7.501, 9.257], [7.53, 5.58, 7.952], [8.826, 3.444, 6.738], [0.48, 1.343, 7.776], [0.002, 1.269, 6.217], [3.533, 9.895, 5.367], [2.546, 5.926, 11.004], [3.462, 3.5, 6.33], [7.404, 2.807, 6.266], [4.726, 8.61, 7.33], [8.807, 0.345, 8.778], [3.287, 2.171, 5.423], [5.32, 7.742, 11.883], [3.953, 1.818, 8.478], [10.152, 2.747, 12.997], [2.821, 0.724, 5.97], [2.01, 3.69, 12.277], [9.991, 2.781, 5.81], [5.167, 1.992, 12.016], [9.069, 2.975, 8.279], [4.806, 4.193, 14.399], [6.768, 6.92, 7.53], [9.789, 1.638, 8.837], [0.836, 6.633, 6.79], [1.165, 2.986, 13.458], [7.237, 9.408, 7.284], [5.087, 10.16, 10.806], [10.031, 1.95, 10.426], [9.14, 4.344, 11.249], [3.229, 7.18, 5.716], [1.272, 0.677, 5.456], [7.676, 6.462, 11.922], [7.25, 6.352, 16.45], [6.197, 8.356, 9.536], [4.336, 6.202, 18.62], [9.092, 5.498, 21.041], [9.202, 2.04, 20.863], [10.142, 5.445, 24.584], [2.085, 5.451, 24.623], [7.653, 3.703, 22.815], [9.673, 0.055, 16.701], [0.937, 0.195, 24.204], [1.834, 7.229, 19.092], [10.179, 3.694, 22.627], [2.086, 8.944, 24.623], [5.052, 4.782, 15.883], [4.886, 5.457, 24.565], [10.224, 0.109, 20.556], [3.517, 8.95, 23.089], [10.224, 3.966, 20.598], [2.558, 5.308, 19.219], [3.94, 0.253, 18.894], [4.888, 1.956, 24.567], [3.787, 8.924, 20.751], [10.179, 7.197, 22.627], [4.928, 7.202, 22.606], [9.119, 0.333, 18.904], [6.386, 10.39, 18.504], [8.77, 5.452, 23.111], [2.661, 6.651, 16.069], [8.769, 1.953, 23.111], [0.937, 7.197, 24.206], [7.655, 7.204, 22.816], [6.178, 0.205, 24.199], [4.887, 8.954, 24.563], [2.367, 9.183, 19.197], [0.938, 3.696, 24.206], [2.399, 0.197, 22.805], [4.927, 3.7, 22.61], [0.99, 9.002, 20.699], [0.668, 1.719, 16.435], [1.079, 5.458, 20.648], [6.179, 3.704, 24.198], [1.503, 3.253, 19.716], [6.304, 5.404, 20.798], [7.327, 5.454, 24.628], [3.849, 1.869, 20.96], [2.401, 3.7, 22.808], [10.142, 8.953, 24.583], [5.94, 5.425, 17.584], [1.476, 0.65, 19.589], [2.089, 1.946, 24.623], [6.435, 1.85, 20.397], [6.179, 7.204, 24.195], [3.716, 5.483, 20.971], [9.431, 3.625, 18.74], [5.26, 7.024, 20.414], [7.956, 2.147, 18.953], [9.391, 7.316, 18.971], [3.518, 1.949, 23.091], [7.33, 1.956, 24.633], [7.651, 0.206, 22.817], [5.409, 3.706, 20.526], [7.327, 8.956, 24.629], [3.517, 5.452, 23.091], [5.318, 0.036, 20.477], [2.398, 7.2, 22.804], [8.769, 8.955, 23.109], [8.983, 9.012, 20.935], [8.568, 0.361, 14.841], [6.649, 3.768, 18.6], [4.926, 0.203, 22.61], [10.147, 1.946, 24.579], [10.177, 0.193, 22.624], [0.028, 7.191, 20.492], [7.926, 8.618, 19.019], [0.298, 7.227, 15.893], [10.259, 3.334, 16.955], [1.257, 4.64, 17.399], [6.182, 3.742, 13.633], [8.549, 8.024, 14.821], [1.548, 3.601, 14.942], [3.035, 0.171, 12.192], [0.974, 9.458, 17.491], [1.171, 5.63, 15.535], [6.532, 7.194, 18.767], [2.875, 2.262, 17.409], [1.707, 10.036, 13.429], [1.45, 5.824, 13.598], [9.796, 4.569, 15.711], [3.989, 3.664, 19.103], [9.046, 9.489, 13.778], [1.835, 8.477, 16.017], [2.606, 10.359, 15.314], [6.36, 8.873, 20.634], [8.704, 2.004, 17.023], [6.105, 8.794, 16.063], [4.665, 0.909, 16.214], [6.322, 7.135, 14.115], [2.848, 2.018, 19.293], [0.262, 9.637, 15.03], [3.484, 8.82, 17.314], [2.785, 1.76, 15.633], [5.074, 9.936, 17.156]]}, "structure_after_r2SCAN": {"cell_angstrom": [10.5, 10.5, 30.0], "elements": "Si O O O O O Si O O O O O Si Si O Si O O O Si O O O Si O Si Si Si O O Si Si O Si Si Si O O O Si Si O Si O O Si O O O O O Si O Si O O O O Si O Si O Si O O O O O O O O O O O O O O O Hf Hf O O O O O Hf Hf Hf Hf O O O O O O O Hf O Hf Hf O Hf O Hf Hf O O O O O Hf O O O O O O Hf O O O Hf O O Hf Hf O Hf O O Hf O Hf Hf O Hf O O O O O O Hf Hf O Ta O O O O O O Ta O O Ta O O O Ta Ta O O O O O O Ta O O Ta Ta", "tags": "1101111100111111100001001000011101100010000010000010101010100010111001111112221212212121112122112122222122211121121221121211111222122122111222111111111111111111111111111111", "positions_angstrom": [[9.438, 2.843, 11.605], [7.749, 9.094, 12.513], [5.498, 1.942, 7.936], [2.473, 8.388, 13.881], [7.984, 2.236, 12.012], [3.613, 8.116, 9.96], [2.611, 6.879, 9.6], [0.274, 9.848, 12.38], [8.62, 5.064, 6.836], [3.021, 6.167, 8.142], [1.896, 1.531, 13.783], [4.123, 2.936, 14.509], [5.026, 8.643, 10.531], [6.577, 3.054, 12.144], [4.19, 5.213, 13.222], [7.429, 7.647, 15.331], [6.676, 4.248, 11.029], [2.45, 4.68, 5.933], [6.457, 4.384, 8.165], [3.416, 8.642, 6.397], [3.221, 0.674, 7.576], [8.223, 5.815, 9.38], [1.993, 8.897, 7.193], [6.089, 3.212, 7.114], [8.817, 9.192, 16.998], [8.752, 9.887, 7.458], [2.376, 6.126, 6.628], [6.188, 8.374, 7.948], [5.011, 3.895, 6.11], [3.653, 1.716, 10.032], [2.742, 5.283, 12.458], [4.381, 0.945, 11.246], [9.232, 0.253, 6.159], [7.949, 5.272, 10.864], [6.875, 7.695, 12.54], [0.744, 7.982, 7.72], [3.233, 3.182, 7.929], [9.786, 8.64, 7.631], [1.14, 7.526, 9.262], [7.53, 5.58, 7.952], [8.826, 3.444, 6.738], [0.48, 1.343, 7.776], [0.002, 1.269, 6.217], [3.533, 9.895, 5.367], [2.673, 5.953, 10.961], [3.462, 3.5, 6.33], [7.404, 2.807, 6.266], [4.726, 8.61, 7.33], [8.807, 0.345, 8.778], [3.287, 2.171, 5.423], [5.397, 7.936, 11.918], [3.953, 1.818, 8.478], [10.345, 2.776, 12.94], [2.821, 0.724, 5.97], [2.225, 3.732, 12.264], [9.991, 2.781, 5.81], [5.356, 2.008, 11.951], [9.069, 2.975, 8.279], [5.032, 4.297, 14.324], [6.768, 6.92, 7.53], [9.789, 1.638, 8.837], [0.836, 6.633, 6.79], [1.354, 3.01, 13.409], [7.237, 9.408, 7.284], [5.196, 10.243, 10.576], [10.126, 1.984, 10.395], [9.271, 4.414, 11.266], [3.229, 7.18, 5.716], [1.272, 0.677, 5.456], [7.745, 6.564, 11.789], [7.603, 6.4, 16.294], [6.226, 8.284, 9.531], [4.725, 6.329, 18.47], [9.522, 5.588, 20.86], [9.625, 2.134, 20.705], [10.586, 5.547, 24.411], [2.529, 5.553, 24.45], [8.098, 3.805, 22.642], [9.993, 0.141, 16.536], [1.381, 0.297, 24.03], [2.227, 7.335, 18.946], [10.624, 3.797, 22.453], [2.531, 9.046, 24.45], [5.335, 4.885, 15.791], [5.331, 5.559, 24.392], [10.625, 0.214, 20.38], [3.962, 9.052, 22.915], [10.664, 4.066, 20.432], [2.965, 5.419, 19.06], [4.334, 0.354, 18.721], [5.333, 2.058, 24.393], [4.207, 9.027, 20.581], [10.623, 7.299, 22.454], [5.372, 7.304, 22.433], [9.502, 0.42, 18.729], [6.756, 10.469, 18.334], [9.214, 5.555, 22.938], [2.928, 6.735, 15.982], [9.214, 2.055, 22.937], [1.382, 7.3, 24.032], [8.1, 7.307, 22.642], [6.622, 0.307, 24.025], [5.331, 9.056, 24.389], [2.762, 9.294, 19.05], [1.383, 3.798, 24.032], [2.843, 0.299, 22.632], [5.371, 3.802, 22.437], [1.394, 9.115, 20.533], [1.046, 1.703, 16.35], [1.499, 5.568, 20.491], [6.624, 3.806, 24.025], [1.965, 3.377, 19.605], [6.716, 5.508, 20.605], [7.771, 5.556, 24.455], [4.297, 1.981, 20.79], [2.846, 3.802, 22.635], [10.587, 9.055, 24.409], [6.313, 5.506, 17.456], [1.885, 0.775, 19.449], [2.533, 2.048, 24.45], [6.868, 1.937, 20.23], [6.624, 7.306, 24.022], [4.138, 5.576, 20.8], [9.905, 3.646, 18.575], [5.671, 7.131, 20.248], [8.377, 2.248, 18.798], [9.796, 7.407, 18.795], [3.963, 2.051, 22.918], [7.774, 2.058, 24.46], [8.096, 0.308, 22.643], [5.836, 3.801, 20.357], [7.771, 9.058, 24.456], [3.962, 5.554, 22.917], [5.742, 0.133, 20.298], [2.843, 7.302, 22.63], [9.214, 9.057, 22.936], [9.403, 9.108, 20.765], [8.81, 0.422, 14.716], [7.088, 3.865, 18.455], [5.37, 0.305, 22.436], [10.591, 2.048, 24.406], [10.622, 0.295, 22.451], [0.439, 7.295, 20.314], [8.331, 8.699, 18.859], [0.575, 7.366, 15.789], [10.638, 3.393, 16.752], [1.605, 4.726, 17.272], [6.388, 3.776, 13.58], [8.851, 8.068, 14.634], [1.624, 3.636, 14.914], [3.285, 0.168, 12.146], [1.332, 9.533, 17.368], [1.386, 5.74, 15.461], [6.921, 7.297, 18.597], [3.242, 2.37, 17.256], [1.914, 10.054, 13.323], [1.674, 5.883, 13.543], [10.048, 4.749, 15.677], [4.436, 3.765, 18.909], [9.259, 9.572, 13.614], [2.156, 8.543, 15.9], [2.914, 10.36, 15.166], [6.782, 8.978, 20.483], [9.07, 2.109, 16.838], [6.465, 8.87, 15.918], [4.965, 0.954, 16.009], [6.566, 7.184, 14.03], [3.274, 2.13, 19.134], [0.524, 9.74, 14.888], [3.857, 8.905, 17.17], [3.078, 1.761, 15.523], [5.431, 10.014, 16.994]]}, "run_times": ["melt and quench of 2 cells with the learned potential PET-MAD, 64 runs (172 atoms): 2,169 to 5,211 s each on 4 vCPUs (AMD EPYC, Intel Xeon).", "r²SCAN relaxation, 128 runs (172 atoms): 123 to 933 s each on 16 vCPUs (AMD EPYC, Intel Xeon).", "HSE06 single point, 4 runs (172 atoms): 501 to 856 s each on 16 vCPUs (AMD EPYC, Intel Xeon)."]}